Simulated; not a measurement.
{"material": "amorphous SiO₂/largely crystalline HfO₂ with an oxide layer of 50% Ag and 50% Dy", "family": "dipole layers between amorphous silica and largely crystalline hafnia", "design": {"dopant": "Ag", "codopant": "Dy", "share": 50}, "added_cations_1e14_per_cm2": {"Ag": 3.63, "Dy": 3.63}, "method": "Learned potentials made this structure. NEP89 quenched the two films, and PET-MAD relaxed them, and then, with every mass set to 25 u, melted the middle of the stack at 5000 K, held it at 3200 K for 4.5 ps, cooled it to 1400 K in 9 ps and then to 100 K, and relaxed it. r²SCAN in our DFT code at 500 eV (PAW, Γ point, dipole correction) then relaxed it for up to 12 steps, towards 0.12 eV/Å. Atoms tagged 0 stayed where the potentials put them, and those tagged 2 moved as one body. The undoped stacks' and crystalline oxides' values were calculated beforehand in our DFT code, with the same PAW files. A threshold shift is the vacuum step of a blank, which is the same stack with a layer of HfO₂, less this stack's. The learned potential is poor for open 4f shells, so it melted Y in place of Dy, and only the DFT relaxation tells the two apart. There Dy is trivalent, with its 4f electrons held in the core, so their levels are left out of the gap.", "check_against_measurements": "This method missed its check: for six elements, differences between mean shifts were 0.32 V off, where 0.25 was allowed and predicting no change gives 0.44. That supports a large change's direction, and not its size. The other quantities are unchecked. No measured shift was compared for Ag. Measured with Dy alone, in other stacks: about −0.25 V from a 1 nm cap, of which an unknown share reached the interface (Van Elshocht et al., Journal of Vacuum Science and Technology B 27, 209, 2009).", "limits": "There is no silicon channel, gate metal or fixed charge, and the layer was put at the interface by hand. The potentials have no explicit long-range electrostatics. PET-MAD's energies favour large dipoles more than r²SCAN's do, so it probably exaggerates differences between layers. The slab's free faces can set its gap. The melt's height is fixed by an assumed volume for each oxide, which the added thickness mostly repeats.", "note": "This is one small glass. Its step scatters from glass to glass by 0.6 to 1.2 V, depending on the layer, so only the mean of many is a prediction. A state's shares are as our DFT code divides it among the atoms, and another division would give other shares.", "caution": "Some of these results are doubtful; see the notes after them.", "zero_of_the_shifts": "The blank only adds HfO₂ to HfO₂, which should shift nothing, yet its vacuum step lies 0.26 ± 0.05 V from that of the stack with no layer, for an unknown cause. So the zero of these shifts is unsure by about that much, and those from the blank were mostly more negative than the measured ones.", "threshold_shift_of_all_cells_V": {"mean": -0.834, "standard_error": 0.084, "cells": 120, "mean_from_the_stack_with_no_layer": -0.566}, "r2SCAN": {"vacuum_step_hafnia_less_silica_eV": -1.08, "slab_gap_eV": 2.958, "highest_filled_state_shares": {"Si": 0.01, "O": 0.34, "Hf": 0.01, "Ag": 0.63, "Dy": 0.01}, "lowest_empty_state_shares": {"Si": 0.03, "O": 0.46, "Hf": 0.08, "Ag": 0.34, "Dy": 0.09}, "threshold_shift_V": -0.161, "largest_force_left_eV_per_angstrom": 1.031, "dopants": {"Ag": {"effective_coordination_number": 3.81, "oxygen_bond_angstrom": 2.333, "share_of_its_oxygens_on_Si": 0.59, "share_of_its_oxygens_on_Hf": 0.53}, "Dy": {"effective_coordination_number": 5.0, "oxygen_bond_angstrom": 2.237, "share_of_its_oxygens_on_Si": 0.45, "share_of_its_oxygens_on_Hf": 0.6}}, "Si_O_Si_bridges": 42, "oxygens_on_one_Si": 12, "O_O_bonds": 0}, "structure_from_the_learned_potentials": {"cell_angstrom": [10.5, 10.5, 29.0], "elements": "Si Si O O O O Si Si O Si Si Si O O Si O O O O O Si Si Si O Si Si O O Si Si O Si O O O O O Si Si O O O O O O O O O O O Si O Si O O O Si O O O Si O O O O O O O O Si Si O O O O O Hf Hf Hf O O O Hf O O O O O Hf O Hf O Hf O O O O Hf O O Hf O Hf Hf Hf O O Hf Hf O Hf O O O O O Hf O O O O O Hf Hf Hf O Hf O Hf O O O O O O Hf O O O O O Hf O Hf Ag Ag Ag O O Dy O O Dy Dy O Ag O O O Dy", "tags": "1110111010001000001010101001111100010000111001100100101001011110011001011121111112121222212121211222122211121122221211122121211222111122222211211111111111111111", "positions_angstrom": [[2.318, 0.288, 12.396], [8.087, 1.066, 9.439], [1.734, 5.723, 9.707], [2.651, 1.291, 7.472], [2.696, 6.968, 12.719], [9.919, 6.304, 11.274], [3.832, 6.545, 11.707], [8.625, 1.405, 6.363], [8.125, 7.277, 12.94], [2.862, 2.906, 7.403], [1.826, 6.92, 8.756], [10.411, 3.842, 6.313], [9.045, 7.717, 17.459], [6.499, 3.457, 7.636], [7.624, 4.631, 7.68], [4.256, 3.054, 6.481], [7.015, 5.874, 6.856], [8.949, 10.359, 5.94], [9.835, 8.932, 11.79], [7.37, 8.236, 5.814], [9.972, 0.082, 11.806], [3.783, 0.12, 7.51], [2.466, 4.38, 10.186], [3.461, 9.398, 6.479], [8.877, 7.594, 11.568], [7.291, 8.768, 9.021], [8.755, 1.414, 8.006], [0.998, 0.54, 11.49], [10.313, 4.749, 11.785], [7.594, 3.882, 10.49], [9.551, 0.733, 13.229], [10.392, 7.86, 16.464], [2.096, 7.242, 5.609], [6.136, 8.044, 8.131], [7.091, 1.838, 5.877], [3.197, 1.631, 12.673], [9.135, 4.276, 7.226], [0.604, 6.722, 6.097], [6.324, 7.329, 6.667], [3.176, 3.6, 8.861], [9.699, 2.449, 15.816], [1.893, 10.23, 13.838], [7.325, 2.374, 9.979], [7.843, 4.937, 9.244], [9.776, 2.42, 5.731], [7.781, 7.976, 10.376], [1.787, 8.318, 9.617], [1.421, 3.504, 6.896], [3.222, 7.095, 7.932], [8.966, 3.872, 11.368], [3.409, 7.758, 6.454], [8.639, 8.682, 8.062], [5.43, 4.535, 12.752], [4.869, 7.239, 5.945], [4.156, 7.654, 10.546], [10.0, 7.893, 5.832], [8.78, 8.806, 6.413], [3.213, 9.784, 11.503], [7.026, 10.352, 9.268], [6.292, 4.141, 11.435], [3.322, 2.612, 13.97], [5.2, 6.196, 12.634], [4.478, 2.168, 15.043], [5.224, 0.85, 7.285], [3.758, 9.966, 8.971], [1.161, 3.935, 11.128], [3.715, 5.036, 11.008], [0.204, 5.249, 5.476], [0.657, 6.54, 7.714], [3.223, 8.954, 10.129], [5.748, 2.313, 6.764], [9.152, 0.635, 10.54], [9.218, 6.016, 19.445], [3.924, 2.522, 19.709], [8.185, 2.432, 23.518], [6.929, 2.248, 16.012], [5.244, 4.079, 19.337], [10.486, 4.318, 19.26], [5.18, 7.554, 19.451], [9.247, 4.503, 17.421], [1.222, 0.817, 17.761], [2.935, 5.937, 23.512], [10.428, 7.658, 19.467], [0.127, 2.435, 23.461], [9.24, 9.373, 19.623], [8.187, 5.931, 23.514], [2.928, 9.436, 23.516], [0.08, 7.688, 21.505], [9.332, 7.684, 23.091], [10.416, 4.662, 13.383], [6.745, 9.432, 21.991], [1.033, 8.059, 17.691], [9.332, 0.681, 23.093], [3.772, 0.837, 17.82], [7.858, 4.179, 21.702], [4.238, 3.708, 17.422], [9.342, 2.57, 19.248], [4.079, 0.683, 23.091], [5.331, 0.682, 21.507], [7.86, 0.68, 21.705], [2.604, 2.506, 18.206], [5.331, 7.681, 21.504], [4.079, 7.685, 23.088], [4.081, 4.184, 23.093], [10.346, 0.73, 19.349], [4.009, 9.192, 19.257], [10.262, 9.174, 15.601], [1.495, 5.937, 21.985], [7.742, 9.41, 18.259], [6.571, 5.829, 19.807], [6.745, 5.931, 21.99], [7.859, 7.683, 21.703], [5.331, 4.182, 21.508], [0.082, 0.683, 21.506], [1.263, 9.499, 19.824], [0.128, 5.936, 23.458], [5.764, 3.789, 15.99], [1.336, 4.041, 17.683], [6.522, 9.504, 19.913], [2.609, 7.687, 21.697], [2.61, 0.686, 21.7], [1.277, 2.454, 19.822], [6.744, 2.429, 21.991], [5.204, 0.723, 19.392], [1.492, 9.437, 21.986], [0.263, 6.5, 15.724], [7.698, 5.887, 17.975], [0.123, 9.437, 23.461], [1.496, 2.435, 21.988], [2.934, 2.436, 23.517], [6.426, 2.3, 19.839], [6.779, 3.985, 17.931], [3.995, 3.96, 13.303], [4.164, 5.91, 19.101], [5.37, 9.432, 23.459], [9.332, 4.18, 23.089], [5.376, 2.432, 23.465], [5.378, 5.936, 23.464], [8.18, 9.432, 23.524], [2.61, 4.185, 21.702], [1.196, 5.999, 19.859], [8.414, 2.526, 17.351], [0.082, 4.181, 21.503], [2.49, 9.653, 18.022], [0.614, 7.538, 13.512], [2.504, 6.141, 17.683], [3.226, 8.113, 14.473], [1.911, 2.755, 14.78], [6.696, 5.727, 16.149], [6.566, 7.063, 14.335], [6.28, 0.196, 17.714], [6.399, 4.337, 14.031], [0.324, 0.667, 15.029], [5.031, 0.103, 15.882], [6.568, 7.709, 18.007], [8.414, 2.78, 13.631], [8.945, 0.551, 17.759], [3.287, 9.214, 16.308], [5.837, 8.936, 14.876], [0.359, 4.296, 15.504]]}, "structure_after_r2SCAN": {"cell_angstrom": [10.5, 10.5, 29.0], "elements": "Si Si O O O O Si Si O Si Si Si O O Si O O O O O Si Si Si O Si Si O O Si Si O Si O O O O O Si Si O O O O O O O O O O O Si O Si O O O Si O O O Si O O O O O O O O Si Si O O O O O Hf Hf Hf O O O Hf O O O O O Hf O Hf O Hf O O O O Hf O O Hf O Hf Hf Hf O O Hf Hf O Hf O O O O O Hf O O O O O Hf Hf Hf O Hf O Hf O O O O O O Hf O O O O O Hf O Hf Ag Ag Ag O O Dy O O Dy Dy O Ag O O O Dy", "tags": "1110111010001000001010101001111100010000111001100100101001011110011001011121111112121222212121211222122211121122221211122121211222111122222211211111111111111111", "positions_angstrom": [[2.45, 0.253, 12.368], [8.132, 1.027, 9.443], [1.84, 5.756, 9.762], [2.651, 1.291, 7.472], [2.805, 6.93, 12.64], [9.907, 6.182, 11.058], [3.94, 6.509, 11.625], [8.625, 1.405, 6.363], [8.236, 7.164, 12.823], [2.862, 2.906, 7.403], [1.826, 6.92, 8.756], [10.411, 3.842, 6.313], [9.69, 7.205, 17.076], [6.499, 3.457, 7.636], [7.624, 4.631, 7.68], [4.256, 3.054, 6.481], [7.015, 5.874, 6.856], [8.949, 10.359, 5.94], [9.92, 8.775, 11.523], [7.37, 8.236, 5.814], [10.07, -0.101, 11.708], [3.783, 0.12, 7.51], [2.49, 4.367, 10.164], [3.461, 9.398, 6.479], [8.911, 7.483, 11.41], [7.291, 8.768, 9.021], [8.755, 1.414, 8.006], [1.103, 0.367, 11.459], [10.345, 4.675, 11.658], [7.621, 3.844, 10.442], [9.649, 0.367, 13.188], [11.009, 7.44, 16.091], [2.096, 7.242, 5.609], [6.136, 8.044, 8.131], [7.091, 1.838, 5.877], [3.246, 1.683, 12.473], [9.135, 4.276, 7.226], [0.604, 6.722, 6.097], [6.324, 7.329, 6.667], [3.176, 3.6, 8.861], [10.02, 2.194, 15.44], [2.163, 10.245, 13.858], [7.364, 2.326, 9.974], [7.843, 4.937, 9.244], [9.776, 2.42, 5.731], [7.732, 7.912, 10.334], [1.81, 8.318, 9.626], [1.421, 3.504, 6.896], [3.222, 7.095, 7.932], [8.969, 3.798, 11.359], [3.409, 7.758, 6.454], [8.639, 8.682, 8.062], [5.563, 4.585, 12.627], [4.869, 7.239, 5.945], [4.217, 7.604, 10.452], [10.0, 7.893, 5.832], [8.78, 8.806, 6.413], [3.361, 9.72, 11.512], [7.026, 10.352, 9.268], [6.262, 4.154, 11.242], [3.671, 2.482, 13.837], [5.318, 6.236, 12.544], [4.99, 1.906, 14.594], [5.224, 0.85, 7.285], [3.758, 9.966, 8.971], [1.143, 3.842, 10.951], [3.746, 4.965, 11.031], [0.204, 5.249, 5.476], [0.657, 6.54, 7.714], [3.27, 8.921, 10.112], [5.748, 2.313, 6.764], [9.233, 0.59, 10.51], [9.768, 5.69, 19.136], [4.459, 2.271, 19.213], [8.761, 2.154, 23.072], [7.355, 2.005, 15.501], [5.719, 3.86, 18.915], [11.003, 3.967, 18.875], [5.754, 7.32, 19.025], [9.715, 4.123, 17.115], [1.846, 0.507, 17.251], [3.511, 5.658, 23.066], [11.004, 7.33, 19.015], [0.703, 2.157, 23.015], [9.802, 9.08, 19.024], [8.763, 5.652, 23.067], [3.505, 9.158, 23.07], [0.657, 7.409, 21.058], [9.908, 7.406, 22.645], [10.601, 4.667, 13.228], [7.321, 9.154, 21.545], [1.559, 8.037, 17.248], [9.909, 0.403, 22.647], [4.435, 0.581, 17.352], [8.434, 3.9, 21.255], [4.692, 3.511, 16.955], [9.879, 2.129, 18.803], [4.655, 0.405, 22.645], [5.907, 0.404, 21.06], [8.436, 0.401, 21.259], [3.119, 2.236, 17.676], [5.908, 7.403, 21.058], [4.655, 7.406, 22.642], [4.657, 3.906, 22.647], [10.962, 0.36, 18.868], [4.606, 8.977, 18.87], [10.582, 8.497, 14.964], [2.072, 5.658, 21.539], [8.264, 9.14, 17.63], [7.087, 5.529, 19.412], [7.321, 5.652, 21.544], [8.435, 7.405, 21.257], [5.907, 3.904, 21.062], [0.658, 0.405, 21.059], [1.885, 9.257, 19.394], [0.704, 5.658, 23.012], [6.235, 3.61, 15.605], [1.813, 3.745, 17.348], [7.11, 9.238, 19.415], [3.185, 7.409, 21.251], [3.186, 0.408, 21.254], [1.844, 2.11, 19.364], [7.32, 2.151, 21.545], [5.79, 0.534, 19.01], [2.069, 9.158, 21.54], [1.27, 6.081, 15.65], [8.272, 5.556, 17.666], [0.699, 9.158, 23.014], [2.072, 2.157, 21.542], [3.51, 2.158, 23.071], [6.974, 2.108, 19.476], [7.234, 3.668, 17.517], [4.224, 3.949, 13.321], [4.704, 5.707, 18.578], [5.946, 9.154, 23.012], [9.908, 3.902, 22.642], [5.952, 2.154, 23.019], [5.954, 5.658, 23.018], [8.756, 9.154, 23.078], [3.186, 3.907, 21.255], [1.762, 5.721, 19.38], [8.802, 2.125, 17.01], [0.658, 3.903, 21.057], [3.16, 9.39, 17.569], [0.697, 7.3, 13.139], [3.165, 5.812, 16.948], [3.46, 7.88, 14.366], [2.448, 2.642, 14.877], [7.252, 5.502, 15.86], [6.902, 7.076, 14.406], [7.105, 0.342, 17.451], [6.684, 4.372, 13.757], [0.379, 0.19, 15.049], [5.862, 0.094, 15.62], [7.186, 7.385, 17.658], [8.58, 2.415, 13.361], [9.682, 0.162, 17.046], [4.232, 8.873, 15.974], [7.371, 8.946, 15.517], [0.763, 3.977, 15.237]]}, "notes_on_the_results": {"known_limit": "Where our DFT code holds a lanthanide's 4f shell in the core, it uses pslibrary's PAW files with an added f projector. That projector was set by agreement with VASP, so a repeat in VASP isn't wholly independent. "}, "run_times": ["melt and quench of 2 cells with the learned potential PET-MAD, 64 runs (160 atoms): 2,062 to 4,887 s each on 4 vCPUs (AMD EPYC, Intel Xeon).", "r²SCAN relaxation in our DFT code, 120 runs (160 atoms): 135 to 909 s each on 16 vCPUs (AMD EPYC, Intel Xeon).", "HSE06 single point in our DFT code, 3 runs (160 atoms): 547 to 818 s each on 16 vCPUs (AMD EPYC)."]}